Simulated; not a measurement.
{"formula": "Ir2WAl", "space_group": "P4/mmm", "property": "Bader charges", "method": {"name": "r²SCAN, with Bader's analysis of the density", "program": "our DFT code", "known_error": "In our tests on over 100 crystals, our DFT code's and VASP's mean charges of an element differed by 0.01 e in the median, and by about 0.3 e at most, in perchlorates, where our DFT code's match a calculation with all the electrons."}, "notes": ["A Bader charge is not an oxidation state: in a salt it's usually smaller, and in an alloy it also counts how the atoms share the space.", "Our own script averages the atoms' charges, and gives any maximum of the density on a bond between two like atoms of a non-metal or metalloid to those atoms.", "Electrons between the atoms, as in an electride, count as an atom's unless the density has a maximum there.", "The values leave out spin–orbit coupling."], "values": {"mean_charges_e": {"Ir": -1.63, "W": 1.01, "Al": 2.26}, "mean_basin_volumes_Å3": {"Ir": 19.6, "W": 13.1, "Al": 4.2}}, "structure": {"cell": {"a": 2.838, "c": 7.02}, "sites": [["Ir", "2g", 0, 0, 0.2681], ["W", "1c", 0.5, 0.5, 0], ["Al", "1d", 0.5, 0.5, 0.5]], "relaxed_in": "r²SCAN", "starting_structure": "a calculated one from the Alexandria database"}, "ground_state": {"method": "r²SCAN", "program": "our DFT code", "energy_above_hull_meV_per_atom": 5, "magnetic_order": "none"}, "run_times": {"this_property": ["Our DFT code, r²SCAN single point with Bader charges (4 atoms, 3,888 k-points): 13 s on 4 vCPUs (AMD EPYC)."]}}